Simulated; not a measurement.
{"formula": "SrZr4Te8", "space_group": "C2/m", "property": "orbital make-up of the electronic states", "method": {"name": "r²SCAN+rVV10, with Löwdin's projections of the states", "program": "our DFT code", "known_error": "In our tests on 61 crystals, our DFT code and VASP agreed within 0.05 eV on a centre and 1 point on a share nine times in ten, but another choice of orbitals often changes a share by 10 to 60% of itself, and typically moves a centre by 0.1 eV, or by 0.3 for an early metal's d and 0.7 for a metal's p."}, "notes": ["Our DFT code projects the states on free atoms' orbitals, made orthogonal by Löwdin's method, and our own script averages over energy, so counts and shares are approximate.", "A shell's centre is the mean energy of the middle 80% of its filled states, over all its element's atoms, and its marks are the means around their 10% and 90% points. Its count includes its share of the bonds, so a formally empty shell has one too.", "Energies are from the Fermi level, and states are counted down to −17 eV. A shell may have gaps between its marks, so its centre is a mean and needn't be a level. Weight in a distant band can pull a mark far out, and the centre too.", "Densities of states are of both spins, and are converged to about 5%, except beside narrow peaks and in dips. Those at the Fermi level are averaged over about 0.1 eV, so beside a steep edge they take in its tail.", "The rest of the states lies in shells that aren't named, such as most elements' outer s, or in no orbital, as between the atoms. Most metals' empty p shells aren't projected on, so their neighbours' counts and shares take in part of that weight.", "The empty d shell of Sr is projected on for the shares, and not for the counts.", "The d shell of Sr is wide enough to take in part of the neighbours' states, so its weight at the Fermi level can be too high.", "These states are calculated without spin–orbit coupling, which would split Te 5p."], "values": {"filled_shells": {"Zr 4d": {"electrons_per_atom": 2.9, "centre_eV": -2.99, "lower_mark_eV": null, "upper_mark_eV": -0.5}, "Te 5s": {"electrons_per_atom": 1.8, "centre_eV": -11.51, "lower_mark_eV": -12.0, "upper_mark_eV": -9.7}, "Te 5p": {"electrons_per_atom": 4.5, "centre_eV": -3.11, "lower_mark_eV": -4.5, "upper_mark_eV": -1.7}}, "states_at_the_fermi_level_per_eV_per_atom": 0.42, "mean_states_per_eV_per_atom_in_ranges_from_the_fermi_level": {"−1.5 to 0 eV": 0.21, "−0.3 to 0 eV": 0.41, "0 to 0.3 eV": 0.58, "0 to 1.5 eV": 0.65}, "shares_at_the_fermi_level_percent": {"Zr 4d": 76, "Te 5p": 16, "Sr 4d": 3, "Te 5s": 1, "the rest": 5}, "states_at_the_fermi_level_per_eV_per_atom_of_its_element": {"Sr 4d": 0.16, "Zr 4d": 1.04, "Te 5s": 0.004, "Te 5p": 0.11}}, "structure": {"cell": {"a": 13.918, "b": 8.037, "c": 10.502, "beta": 130.87}, "sites": [["Sr", "2a", 0, 0, 0], ["Zr", "4h", 0, 0.2612, 0.5], ["Zr", "4i", 0.2539, 0, 0.5003], ["Te", "4i", 0.0261, 0, 0.7156], ["Te", "4i", 0.4706, 0, 0.2703], ["Te", "8j", 0.2246, 0.2555, 0.2766]], "relaxed_in": "r²SCAN+rVV10", "starting_structure": "a calculated one from the Alexandria database"}, "ground_state": {"method": "r²SCAN+rVV10", "program": "our DFT code", "energy_above_hull_meV_per_atom": 44, "magnetic_order": "none"}, "notes_on_the_results": {"notes": ["Part of Zr 4d lies far down, among the s bands, which pull its lower mark down to −7.5 eV, so that isn't given as a value.", "Within 1.5 eV of the Fermi level the density of states, per eV and atom and averaged over about 0.1 eV, is highest (0.92) at the upper end of that range. Within 1.5 eV of the Fermi level it is lowest (0.072) at −0.55 eV."]}, "run_times": {"this_property": ["Our DFT code, r²SCAN+rVV10 single point with density of states, 2 runs (13 atoms, 6×6×6 k-mesh, 11×11×11 k-mesh for the density of states): 2.2 to 2.5 min each on 16 vCPUs (AMD EPYC).", "Of these, the runs added for the analysis of the shells (methods run: r²SCAN+rVV10) used 39 vCPU-minutes.", "Of these, the runs added for the analysis of the Fermi level (methods run: r²SCAN+rVV10) used 36 vCPU-minutes.", "A calculation may also rest on runs that weren't added for it."]}}